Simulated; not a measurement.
{"formula": "CuP2Se", "space_group": "Pbca", "property": "point defect", "of": {"defect": "Sb on Se's site"}, "method": {"name": "HSE06 supercell at one k-point, with the atoms held where r²SCAN+rVV10 left them after a search in PBEsol, and corrected for its size", "program": "VASP 6.6.1, with our DFT code for the band gap and the permittivities, and pydefect 0.10.1 for the correction"}, "notes": ["Charges from +3 to −1 were calculated, in a supercell of 128 atoms whose images lie 12.9 Å apart. There, at one mean-value k-point, away from Γ, VASP relaxed 15 defect structures with PBEsol, and then, with r²SCAN+rVV10, the best at each charge that the defect held. A relaxation stops, often at its first step in the second functional, once it is predicted to gain under 4 meV more in the first or 8 meV in the second, and that gain is counted. One that runs out of steps may have up to 50 meV left. The size correction (after Kumagai and Oba) uses a static permittivity of 10.3 to 14.8 by axis.", "Only the nearest neighbours are listed, so longer bonds may be left out.", "The remaining notes are on the crystal's structure and ground state.", "r²SCAN+rVV10 puts Cu's and Ag's filled d levels too high, so such a compound's gap is typically 0.6 to 1.1 eV too narrow, and can close."], "caution": "Some of these results are doubtful; see the notes after them.", "values": {"host_band_gap_eV": 1.46, "stable_charges": [0, -1], "transition_levels": [{"charges": "0/-1", "above_valence_band_eV": 0.31, "below_conduction_band_eV": 1.15}]}, "structure": {"cell": {"a": 5.596, "b": 6.492, "c": 16.638}, "sites": [["Cu", "8c", 0.1613, 0.0742, 0.1205], ["P", "8c", 0.1975, 0.7161, 0.4072], ["P", "8c", 0.1959, 0.52, 0.996], ["Se", "8c", 0.0095, 0.7447, 0.6807]], "relaxed_in": "r²SCAN+rVV10", "starting_structure": "a calculated one from the Materials Cloud three-dimensional crystals database, as copied in the data set Massive Atomic Diversity"}, "ground_state": {"method": "r²SCAN+rVV10", "program": "our DFT code", "energy_above_hull_meV_per_atom": 0, "magnetic_order": "none"}, "notes_on_the_results": {"notes": ["VASP then ran HSE06 on two of the defect's structures and on the perfect cell, with the atoms held. Those are the states that were stable in r²SCAN or might become so, and the hybrid hasn't tested any other charge. The valence-band top is the perfect cell's highest level, moved by r²SCAN's step from its k-point to the true top, and the gap of 1.5 eV is HSE06's by our DFT code.", "As the Fermi level rises through the gap, the defect's charge goes from 0 to −1. (0/−1) lies 0.31 eV above the valence-band top and 1.15 eV below the conduction-band bottom. No positive state was found to be stable in the gap.", "Counting from the valence-band top, the study from r²SCAN+rVV10's energies, in the same gap, has (0/−1) shallow, about 0.059 eV from the valence-band top by a hydrogen-like model.", "At a charge of −1, it has 1 P at 2.54 Å, 2 Cu at 2.56 Å and 1 Se at 2.67 Å, where Se had 1 P at 2.29 Å and 2 Cu at 2.40 to 2.45 Å, and one Se atom has moved 0.8 Å towards the defect's site. At a charge of 0, with one unpaired electron and 46% of the atoms' spin on one Sb and one Cu, it has 1 P at 2.56 Å, 2 Cu at 2.59 to 2.64 Å and 1 Se at 2.72 Å, where Se had 1 P at 2.29 Å and 2 Cu at 2.40 to 2.45 Å, and one Se atom has moved 0.8 Å towards the defect's site.", "At a charge of −1, HSE06 leaves a force of 0.7 eV/Å, net of any in the perfect cell, on an atom, so that state might gain up to some tenths of an eV by relaxing."], "on_the_method": {"known_error": "Only two deep acceptors' levels were checked, which were 0.06 and 0.13 eV deeper than measured."}}, "run_times": {"this_property": ["Our DFT code, r²SCAN single point (32 atoms, 18 k-points): 38 s on 4 vCPUs (Intel Xeon).", "Our DFT code, r²SCAN single point (32 atoms, 72 k-points): 14 s on 16 vCPUs (AMD EPYC).", "Our DFT code, r²SCAN single point with band energies, 3 runs (32 atoms, 40 k-points): from 19 s (bands at 23 k-points) to 37 s (bands at 79 k-points) on 16 vCPUs (AMD EPYC), summing to 80 s.", "Our DFT code, HSE06 single point with band energies (32 atoms, 30 k-points, bands at 4 k-points): 69 min on 32 vCPUs (AMD EPYC).", "Our DFT code, r²SCAN single point with band energies (32 atoms, 36 k-points, bands at 4 k-points): 17 s on 16 vCPUs (AMD EPYC).", "Our DFT code, r²SCAN DFPT Γ-point phonons, permittivity and Born charges with their ground state (32 atoms, 40 k-points, further k-points of its own for the field's response): 4.0 min on 16 vCPUs (AMD EPYC).", "pydefect, finite-size charge corrections, 16 runs: 2 to 3 s each on 4 vCPUs, summing to 39 s.", "Its runs, timed or not, include those on the perfect crystal, and the semilocal search for the defect's structures."]}}